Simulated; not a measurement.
{"material": "TiN(001) on W-ended WC(0001) (tungsten carbide structure)", "family": "metal films on conducting carbides and nitrides", "design": {"metal": "TiN(001)", "substrate": "WC(0001):W"}, "interface": "TiN(001) on W-ended WC(0001) (tungsten carbide structure)", "metal_structure": "rock salt", "model": "A clean film on a clean face, at 0 K. It is strained to a common cell with at least six of its atoms to a layer, and never to a smaller one or a multiple of that, even where the two lattices match, so it usually meets the face at many different sites. The work of adhesion is the work to part them, or twice the metal's surface energy if that is less. The contact angle follows from it by the Young–Dupré equation.", "method": "r²SCAN+rVV10 with PAW at 450 eV, in the DFT code. The learned potential PET-MAD searched for the face's reconstruction and the film's placing, and DFT relaxed the lowest that it found, with the ceramic's lower half held and the film's outer layers rigid. There is no dipole correction. Each material's crystal and surface energy, and an insulator's band edges, were calculated once beforehand, and aren't among this design's timed runs.", "check_against_measurements": {"summary": "The work of adhesion was compared with published wetting, mostly read at second hand (Samsonov 1980, Xiao 1996, Nicholas 1998, Frage 2002, and others). Nearly all is of liquid drops, whose works were divided by 0.78, the median ratio of the liquids' measured tensions to the calculated surface energies. Only six pairs on these crystals were scored, too few for a verdict. Changes between Ag, Cu, Co and Ni on TiN were 0.89 J/m² off, against 1.68 for predicting none. The one change of substrate was 2.7 J/m² off, against a single doubtful angle for Co on ZrN, so the least change is supported only for a change of metal. On TiN and TiC, Ag, Cu, Co and Sn came out 0.5 to 1.2 J/m² too high. Pairs that reacted in the laboratory or were disputed were left out, though some are allowed here, such as Co on TiC. The angle was not scored, and the height is unchecked. Those six are all on the rock salt structure. Two that were found later, Cu on Mo₂C and Ag on Ti₂SnC, were missed by 0.1 and 0.2 J/m². The second was calculated to wet fully, so its value is just twice silver's surface energy. The other structures are unchecked, as are films of Sb, Bi and compounds.", "properties": {"work of adhesion": {"bar": "missed, with an error in a change of 1.30 J/m² where at most 0.45 was allowed, on 4 independent changes where 8 were needed", "least_change_taken_as_resolved": "1.5 J/m²"}}}, "warnings": ["The film is perfectly ordered, and none of its elements is let gather at a face. Its contact angle is only formal."], "caution": "Some of these results are doubtful; see the notes after them.", "work_of_adhesion_J_per_m2": 2.56, "work_to_part_J_per_m2": 2.56, "work_to_part_before_sides_relax_J_per_m2": 3.59, "work_to_part_by_PET_MAD_J_per_m2": 2.06, "given_back_as_sides_relax_J_per_m2": {"film": 0.72, "ceramic": 0.31}, "contact_angle_degrees": 64, "metal_surface_energy_J_per_m2": 1.78, "ceramic_surface_energy_mean_of_both_faces_J_per_m2": 5.39, "first_layer_above_highest_ceramic_atom_angstrom": 2.26, "first_layer_to_nearest_ceramic_atom": {"N–W": {"least_angstrom": 2.15, "mean_angstrom": 2.49, "film_atoms": 10, "film_atoms_near_the_least": 5, "near_means_within_angstrom": 0.35}, "N–C": {"least_angstrom": 3.29, "mean_angstrom": 3.9, "film_atoms": 10, "film_atoms_near_the_least": 1, "near_means_within_angstrom": 0.35}, "Ti–W": {"least_angstrom": 2.59, "mean_angstrom": 2.74, "film_atoms": 10, "film_atoms_near_the_least": 10, "near_means_within_angstrom": 0.35}, "Ti–C": {"least_angstrom": 3.77, "mean_angstrom": 3.91, "film_atoms": 10, "film_atoms_near_the_least": 10, "near_means_within_angstrom": 0.35}}, "in_the_top_angstrom_of_a_cell_of_the_bare_face": "1 W", "area_angstrom2": 87.8, "film_principal_strains": [0.0454, -0.0591], "angle_as_laid_between_film_shortest_in_plane_bond_and_face_shortest_repeat_degrees": 0.0, "k_mesh": [3, 3, 1], "structure_relaxed_by_PET_MAD": {"cell_angstrom": [[-4.36, 7.552, 0.0], [-7.267, -7.552, 0.0], [0.0, 0.0, 26.619]], "elements": ["W", "W", "W", "W", "W", "W", "W", "W", "W", "W", "W", "W", "C", "C", "C", "C", "C", "C", "C", "C", "C", "C", "C", "C", "W", "W", "W", "W", "W", "W", "W", "W", "W", "W", "W", "W", "C", "C", "C", "C", "C", "C", "C", "C", "C", "C", "C", "C", "W", "W", "W", "W", "W", "W", "W", "W", "W", "W", "W", "W", "C", "C", "C", "C", "C", "C", "C", "C", "C", "C", "C", "C", "Ti", "Ti", "Ti", "Ti", "Ti", "Ti", "Ti", "Ti", "Ti", "Ti", "N", "N", "N", "N", "N", "N", "N", "N", "N", "N", "Ti", "Ti", "Ti", "Ti", "Ti", "Ti", "Ti", "Ti", "Ti", "Ti", "N", "N", "N", "N", "N", "N", "N", "N", "N", "N", "Ti", "Ti", "Ti", "Ti", "Ti", "Ti", "Ti", "Ti", "Ti", "Ti", "N", "N", "N", "N", "N", "N", "N", "N", "N", "N", "Ti", "Ti", "Ti", "Ti", "Ti", "Ti", "Ti", "Ti", "Ti", "Ti", "N", "N", "N", "N", "N", "N", "N", "N", "N", "N"], "positions_angstrom": [[-8.752, 0.054, 12.442], [-7.364, 2.605, 12.345], [-5.668, 5.104, 12.406], [-7.198, -2.655, 12.295], [-5.879, -0.106, 12.43], [-4.407, 2.452, 12.347], [-2.766, 5.007, 12.407], [-5.851, -4.965, 12.149], [-4.269, -2.515, 12.188], [-2.908, 0.02, 12.266], [-1.578, 2.431, 12.189], [0.026, 0.133, 12.358], [-8.697, -1.679, 10.958], [-7.278, 0.845, 10.973], [-5.834, 3.382, 10.961], [-7.329, -4.206, 10.821], [-5.831, -1.678, 10.905], [-4.418, 0.812, 10.919], [-2.971, 3.376, 10.908], [-10.154, 0.824, 10.911], [-4.342, -4.194, 10.851], [-2.82, -1.663, 10.89], [-1.435, 0.795, 10.857], [-4.291, 5.902, 10.969], [-8.713, -0.003, 9.5], [-7.259, 2.515, 9.482], [-5.792, 5.037, 9.492], [-7.275, -2.508, 9.466], [-5.831, -0.0, 9.493], [-4.384, 2.518, 9.489], [-2.906, 5.044, 9.492], [-5.815, -5.04, 9.439], [-4.35, -2.508, 9.455], [-2.908, -0.004, 9.461], [-1.472, 2.514, 9.437], [0.016, -0.012, 9.471], [-8.72, -1.678, 8.089], [-7.267, 0.839, 8.089], [-5.813, 3.356, 8.089], [-7.267, -4.196, 8.089], [-5.813, -1.678, 8.089], [-4.36, 0.839, 8.089], [-2.907, 3.356, 8.089], [-10.173, 0.839, 8.089], [-4.36, -4.196, 8.089], [-2.907, -1.678, 8.089], [-1.453, 0.839, 8.089], [-4.36, 5.874, 8.089], [-8.723, 0.001, 6.59], [-7.27, 2.518, 6.59], [-5.817, 5.036, 6.59], [-7.27, -2.516, 6.59], [-5.817, 0.001, 6.59], [-4.363, 2.518, 6.59], [-2.91, 5.036, 6.59], [-5.817, -5.033, 6.59], [-4.363, -2.516, 6.59], [-2.91, 0.001, 6.59], [-1.456, 2.518, 6.59], [-0.003, 0.001, 6.59], [-8.727, -1.677, 5.5], [-7.273, 0.84, 5.5], [-5.82, 3.357, 5.5], [-7.273, -4.195, 5.5], [-5.82, -1.677, 5.5], [-4.367, 0.84, 5.5], [-2.913, 3.357, 5.5], [-10.18, 0.84, 5.5], [-4.367, -4.195, 5.5], [-2.913, -1.677, 5.5], [-1.46, 0.84, 5.5], [-4.367, 5.874, 5.5], [-13.347, -0.4, 14.735], [-9.97, 1.857, 14.664], [-12.765, 2.956, 14.69], [-15.672, 3.691, 14.775], [-6.841, 4.295, 14.783], [-9.562, 5.202, 14.691], [-12.276, 5.906, 14.686], [-10.648, -1.015, 14.709], [-8.754, 8.151, 14.729], [-7.175, 1.254, 14.767], [-7.824, 6.193, 14.887], [-11.74, 0.81, 14.665], [-14.467, 1.684, 13.772], [-5.538, 2.41, 14.818], [-8.326, 3.051, 14.712], [-11.178, 4.042, 14.659], [-13.954, 4.729, 14.698], [-12.39, -2.168, 14.746], [-10.473, 7.051, 14.701], [-8.921, 0.132, 14.678], [-12.32, -2.112, 16.909], [-8.961, 0.152, 16.879], [-11.742, 0.917, 16.831], [-14.463, 1.666, 17.011], [-5.58, 2.399, 16.91], [-8.39, 3.144, 16.881], [-11.154, 3.945, 16.862], [-13.9, 4.685, 16.887], [-7.815, 6.204, 16.918], [-10.549, 6.968, 16.882], [-13.39, -0.229, 16.873], [-10.063, 2.037, 16.822], [-12.82, 2.792, 16.795], [-15.568, 3.565, 16.883], [-6.723, 4.292, 16.885], [-9.48, 5.054, 16.854], [-12.229, 5.832, 16.838], [-10.638, -0.982, 16.847], [-8.864, 8.089, 16.871], [-7.276, 1.28, 16.875], [-13.394, -0.225, 19.006], [-10.051, 2.041, 19.006], [-12.812, 2.796, 19.006], [-15.574, 3.551, 19.006], [-6.708, 4.306, 19.006], [-9.47, 5.061, 19.006], [-12.231, 5.816, 19.006], [-10.632, -0.98, 19.006], [-8.888, 8.082, 19.006], [-7.29, 1.285, 19.006], [-7.798, 6.194, 19.007], [-11.722, 0.908, 19.007], [-14.484, 1.663, 19.007], [-5.618, 2.418, 19.007], [-8.38, 3.173, 19.007], [-11.141, 3.929, 19.007], [-13.902, 4.684, 19.007], [-12.304, -2.113, 19.007], [-10.56, 6.949, 19.007], [-8.961, 0.153, 19.007], [-12.304, -2.113, 21.119], [-8.961, 0.153, 21.119], [-11.722, 0.908, 21.119], [-14.484, 1.663, 21.119], [-5.618, 2.418, 21.119], [-8.38, 3.173, 21.119], [-11.141, 3.929, 21.119], [-13.902, 4.684, 21.119], [-7.798, 6.194, 21.119], [-10.56, 6.949, 21.119], [-13.394, -0.225, 21.119], [-10.051, 2.041, 21.119], [-12.812, 2.796, 21.119], [-15.574, 3.551, 21.119], [-6.708, 4.306, 21.119], [-9.47, 5.061, 21.119], [-12.231, 5.816, 21.119], [-10.632, -0.98, 21.119], [-8.888, 8.082, 21.119], [-7.29, 1.285, 21.119]]}, "structure_relaxed_by_DFT": {"cell_angstrom": [[-4.36, 7.552, 0.0], [-7.267, -7.552, 0.0], [0.0, 0.0, 26.619]], "elements": ["W", "W", "W", "W", "W", "W", "W", "W", "W", "W", "W", "W", "C", "C", "C", "C", "C", "C", "C", "C", "C", "C", "C", "C", "W", "W", "W", "W", "W", "W", "W", "W", "W", "W", "W", "W", "C", "C", "C", "C", "C", "C", "C", "C", "C", "C", "C", "C", "W", "W", "W", "W", "W", "W", "W", "W", "W", "W", "W", "W", "C", "C", "C", "C", "C", "C", "C", "C", "C", "C", "C", "C", "Ti", "Ti", "Ti", "Ti", "Ti", "Ti", "Ti", "Ti", "Ti", "Ti", "N", "N", "N", "N", "N", "N", "N", "N", "N", "N", "Ti", "Ti", "Ti", "Ti", "Ti", "Ti", "Ti", "Ti", "Ti", "Ti", "N", "N", "N", "N", "N", "N", "N", "N", "N", "N", "Ti", "Ti", "Ti", "Ti", "Ti", "Ti", "Ti", "Ti", "Ti", "Ti", "N", "N", "N", "N", "N", "N", "N", "N", "N", "N", "Ti", "Ti", "Ti", "Ti", "Ti", "Ti", "Ti", "Ti", "Ti", "Ti", "N", "N", "N", "N", "N", "N", "N", "N", "N", "N"], "positions_angstrom": [[-8.748, 0.056, 12.408], [-7.36, 2.6, 12.306], [-5.711, 5.102, 12.342], [-7.233, -2.636, 12.253], [-5.882, -0.11, 12.402], [-4.472, 2.449, 12.375], [-2.784, 5.009, 12.381], [-5.869, -4.934, 12.181], [-4.27, -2.52, 12.178], [-2.894, 0.021, 12.236], [-1.566, 2.425, 12.182], [0.036, 0.104, 12.32], [-8.703, -1.676, 10.959], [-7.286, 0.84, 10.974], [-5.83, 3.375, 10.95], [-7.324, -4.215, 10.826], [-5.814, -1.683, 10.905], [-4.42, 0.815, 10.948], [-2.97, 3.354, 10.937], [-10.156, 0.858, 10.92], [-4.359, -4.195, 10.859], [-2.835, -1.661, 10.888], [-1.445, 0.808, 10.861], [-4.282, 5.91, 10.973], [-8.716, 0.001, 9.491], [-7.263, 2.514, 9.472], [-5.792, 5.037, 9.48], [-7.274, -2.511, 9.456], [-5.826, 0.001, 9.487], [-4.38, 2.516, 9.487], [-2.905, 5.038, 9.488], [-5.817, -5.039, 9.437], [-4.353, -2.51, 9.442], [-2.909, -0.005, 9.449], [-1.469, 2.515, 9.431], [0.015, -0.007, 9.468], [-8.72, -1.678, 8.089], [-7.267, 0.839, 8.089], [-5.813, 3.356, 8.089], [-7.267, -4.196, 8.089], [-5.813, -1.678, 8.089], [-4.36, 0.839, 8.089], [-2.907, 3.356, 8.089], [-10.173, 0.839, 8.089], [-4.36, -4.196, 8.089], [-2.907, -1.678, 8.089], [-1.453, 0.839, 8.089], [-4.36, 5.874, 8.089], [-8.723, 0.001, 6.59], [-7.27, 2.518, 6.59], [-5.817, 5.036, 6.59], [-7.27, -2.516, 6.59], [-5.817, 0.001, 6.59], [-4.363, 2.518, 6.59], [-2.91, 5.036, 6.59], [-5.817, -5.033, 6.59], [-4.363, -2.516, 6.59], [-2.91, 0.001, 6.59], [-1.456, 2.518, 6.59], [-0.003, 0.001, 6.59], [-8.727, -1.677, 5.5], [-7.273, 0.84, 5.5], [-5.82, 3.357, 5.5], [-7.273, -4.195, 5.5], [-5.82, -1.677, 5.5], [-4.367, 0.84, 5.5], [-2.913, 3.357, 5.5], [-10.18, 0.84, 5.5], [-4.367, -4.195, 5.5], [-2.913, -1.677, 5.5], [-1.46, 0.84, 5.5], [-4.367, 5.874, 5.5], [-13.311, -0.381, 14.716], [-9.935, 1.818, 14.69], [-12.725, 2.954, 14.67], [-15.653, 3.728, 14.773], [-6.84, 4.354, 14.75], [-9.567, 5.216, 14.665], [-12.259, 5.907, 14.688], [-10.624, -1.018, 14.713], [-8.687, 8.098, 14.709], [-7.135, 1.242, 14.753], [-7.797, 6.18, 14.902], [-11.709, 0.828, 14.676], [-14.442, 1.676, 13.761], [-5.462, 2.38, 14.757], [-8.274, 3.032, 14.689], [-11.133, 4.006, 14.648], [-13.924, 4.719, 14.68], [-12.375, -2.152, 14.75], [-10.446, 7.052, 14.673], [-8.882, 0.127, 14.667], [-12.31, -2.108, 16.898], [-8.926, 0.15, 16.847], [-11.698, 0.901, 16.828], [-14.423, 1.648, 16.978], [-5.54, 2.391, 16.864], [-8.349, 3.137, 16.837], [-11.114, 3.927, 16.82], [-13.881, 4.697, 16.864], [-7.801, 6.208, 16.894], [-10.516, 6.973, 16.848], [-13.364, -0.229, 16.844], [-10.03, 2.039, 16.816], [-12.798, 2.783, 16.78], [-15.542, 3.567, 16.846], [-6.697, 4.294, 16.853], [-9.451, 5.044, 16.842], [-12.195, 5.823, 16.823], [-10.606, -0.987, 16.834], [-8.828, 8.093, 16.839], [-7.243, 1.282, 16.841], [-13.365, -0.229, 18.978], [-10.022, 2.036, 18.978], [-12.784, 2.792, 18.978], [-15.545, 3.547, 18.978], [-6.68, 4.302, 18.978], [-9.441, 5.057, 18.978], [-12.202, 5.812, 18.978], [-10.604, -0.984, 18.978], [-8.86, 8.078, 18.978], [-7.261, 1.281, 18.978], [-7.77, 6.19, 18.978], [-11.694, 0.904, 18.978], [-14.455, 1.659, 18.978], [-5.59, 2.414, 18.978], [-8.351, 3.169, 18.978], [-11.112, 3.924, 18.978], [-13.874, 4.68, 18.978], [-12.275, -2.117, 18.978], [-10.531, 6.945, 18.978], [-8.932, 0.148, 18.978], [-12.275, -2.117, 21.091], [-8.932, 0.148, 21.091], [-11.694, 0.904, 21.091], [-14.455, 1.659, 21.091], [-5.59, 2.414, 21.091], [-8.351, 3.169, 21.091], [-11.112, 3.924, 21.091], [-13.874, 4.68, 21.091], [-7.77, 6.19, 21.091], [-10.531, 6.945, 21.091], [-13.365, -0.229, 21.091], [-10.022, 2.036, 21.091], [-12.784, 2.792, 21.091], [-15.545, 3.547, 21.091], [-6.68, 4.302, 21.091], [-9.441, 5.057, 21.091], [-12.202, 5.812, 21.091], [-10.604, -0.984, 21.091], [-8.86, 8.078, 21.091], [-7.261, 1.281, 21.091]]}, "notes_on_the_results": {"warnings": ["The first layer has been pulled out of shape. For 1 of its 10 N, the nearest atom of the film's other layers is 3.22 Å away, against 2.11 Å as it was laid. Parting the film just behind that layer wasn't calculated."]}, "run_times": ["search of a film's placings with PET-MAD (152 atoms): 127 s on 16 vCPUs (AMD EPYC).", "r²SCAN+rVV10 relaxation of a slab, 5 runs (72 to 152 atoms): 70 to 671 s each on 16 vCPUs (AMD EPYC, Intel Xeon)."]}